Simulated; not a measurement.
{"formula": "Na5Ce3Se8", "space_group": "R-3m", "property": "relaxed structure and formation energy", "method": {"name": "r²SCAN+rVV10", "program": "dft", "known_error": "On compounds with a large volume per atom in our tests, it missed measured formation enthalpies by 0.06 eV per atom and volumes by 1.7% on average. Its competing phases and elements may have used any of our builds. Put on one zero, their energies agreed within 0.13 meV per atom in nine of ten, but about one magnetic run in fifty ended in another state."}, "notes": ["A learned potential took the relaxation's first steps, and DFT finished it. No distortion of lower symmetry was looked for, except any that an order of spins or orbitals brings, so the crystal may be unstable against one.", "The hull is built from a list of measured and predicted phases of these elements, in the same method. Most of those were relaxed by a learned potential and then loosely by DFT, which in a few left the potential's cell as it was.", "A label such as Na1 counts that element's sites, in the structure's order.", "The formation energy is relative to bcc Na, fcc Ce and trigonal Se.", "Our list of phases has no other structure of this formula, so none was compared.", "r²SCAN leaves the 4f electron of trivalent Ce at the Fermi level, which can make an insulator a metal. A partly filled 4f shell has several states in r²SCAN, and a calculation can end in one that is up to 0.1 eV per atom above the lowest.", "r²SCAN+rVV10 can give a metal moments that are too large, or that the real one lacks, and can choose the wrong order.", "The moment on Ce is the spin alone, without the orbital moment, which opposes the spin and is usually larger."], "caution": "Some of these results are doubtful; see the notes after them.", "structure": {"cell": {"a": 8.441, "c": 20.347}, "sites": [["Na", "3a", 0, 0, 0], ["Na", "3b", 0, 0, 0.5], ["Na", "9d", 0.5, 0, 0.5], ["Ce", "9e", 0.5, 0, 0], ["Se", "6c", 0, 0, 0.2533], ["Se", "18h", 0.1609, 0.8391, 0.589]], "relaxed_in": "r²SCAN+rVV10", "before_relaxation": {"source": "a calculated one from the Alexandria database", "space_group": "R-3m", "cell": {"a": 8.527, "c": 20.652}, "sites": [["Na", "3a", 0, 0, 0], ["Na", "3b", 0, 0, 0.5], ["Na", "9d", 0.5, 0, 0.5], ["Ce", "9e", 0.5, 0, 0], ["Se", "6c", 0, 0, 0.2548], ["Se", "18h", 0.1599, 0.8401, 0.5901]]}}, "values": {"formation_energy_eV_per_atom": -1.719, "energy_above_hull_meV_per_atom": 15, "cohesive_energy_eV_per_atom": 4.24, "band_gap_eV": 0.0, "states_at_fermi_level_per_eV_per_atom": 0.92, "unenhanced_sommerfeld_coefficient_mJ_per_K2_per_mol_of_atoms": 2.16, "density_g_per_cm3": 4.63, "volume_Å3_per_atom": 26.16, "magnetic_order": "ferromagnetic", "kind_of_order_is_decided_in_this_method": false, "net_moment_μB_per_formula_unit": 1.0, "dimensions_of_bonding": 3, "is_polar": false, "nearest_neighbours_Å": {"Ce–Se": 2.87, "Na–Se": 2.97}, "neighbours": {"Na1": "6 Se at 2.98 Å [NaSe₆ octahedron, angles 86 to 94°]", "Na2": "6 Se at 2.97 Å [NaSe₆ octahedron, angles 87 to 93°]", "Na3": "6 Se (2 at 3.01 and 4 at 3.07 Å) [NaSe₆ octahedron]", "Ce": "6 Se (4 at 2.87 and 2 at 2.93 Å) [CeSe₆ octahedron, angles 87 to 93°]", "Se1": "3 Ce at 2.93 Å and 3 Na at 3.01 Å", "Se2": "2 Ce at 2.87 Å and 4 Na (1 at 2.97, 1 at 2.98 and 2 at 3.07 Å)"}, "lowest_mixture_of_other_formulas": [{"formula": "Na2CeSe3", "space_group": "C2/m", "share_of_atoms": 0.75, "formation_energy_eV_per_atom": -1.663, "structure_is_from": "Alexandria"}, {"formula": "NaCeSe2", "space_group": "R-3m", "share_of_atoms": 0.25, "formation_energy_eV_per_atom": -1.948, "structure_is_from": "the Materials Project"}], "energy_above_that_mixture_meV_per_atom": 15}, "notes_on_the_results": {"notes": ["The states at the Fermi level are averaged over about 0.1 eV. Its bands overlap so little that this average may be what gives it most of them, so they and the Sommerfeld coefficient are only rough.", "Another state ties with parallel spins, which are shown by convention.", "Through their 6 Se, Na1 and Na2 each share edges with 6 Na and 6 Ce, and corners with 6 Na (Na–Se–Na 174°). Through its 6 Se, Na3 shares edges with 8 Na and 4 Ce, and corners with 6 Ce. Through its 6 Se, Ce shares edges with 8 Na and 4 Ce, and corners with 6 Na.", "The relaxed crystal is itself among the listed phases, one from Alexandria.", "The magnetic order is undecided, since the lowest states are too close to rank with confidence.", "Any gap is under 0.05 eV, as the valence and conduction bands touch or nearly do. They are at most 0.01 eV apart."]}, "run_times": {"relaxation_and_ground_state": ["The learned potential PET-MAD, first guess at the structure, which DFT may not use (16 atoms): 12 s on 4 vCPUs (AMD EPYC).", "r²SCAN+rVV10 single point (16 atoms, 3×3×3 k-mesh, spin-polarised): 46 s on 4 vCPUs (Intel Xeon).", "r²SCAN+rVV10 single point, 11 runs: from 9 s (16 atoms, 5×5×5 k-mesh, light settings) to 2.1 min (32 atoms, 64 k-points, spin-polarised, light settings) on 16 vCPUs, summing to 11 min.", "r²SCAN+rVV10 relaxation (16 atoms, 98 k-points, spin-polarised, 5 steps): 14 s on 16 vCPUs (AMD EPYC).", "r²SCAN+rVV10 single point with band energies, 2 runs (16 atoms, 6×6×6 k-mesh, spin-polarised): 43 s (bands at 8 k-points) and 83 s (bands at 67 k-points) on 16 vCPUs (Intel Xeon).", "Together these used 3.5 vCPU-hours."]}}